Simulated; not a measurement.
{"formula": "LaRhGa4", "space_group": "Pmma", "property": "Bader charges", "method": {"name": "r²SCAN, with Bader's analysis of the density", "program": "our DFT code", "known_error": "In our tests on over 100 crystals, our DFT code's and VASP's mean charges of an element differed by 0.01 e in the median, and by about 0.3 e at most, in perchlorates, where our DFT code's match a calculation with all the electrons."}, "notes": ["Sites are numbered by element in the order of the structure's list, and are given only where an element's atoms differ by 0.05 e or more.", "A Bader charge is not an oxidation state: in a salt it's usually smaller, and in an alloy it also counts how the atoms share the space.", "Our own script averages the atoms' charges, and gives any maximum of the density on a bond between two like atoms of a non-metal or metalloid to those atoms.", "Electrons between the atoms, as in an electride, count as an atom's unless the density has a maximum there."], "structure": {"cell": {"a": 7.673, "b": 4.174, "c": 7.085}, "sites": [["La", "2e", 0.25, 0, 0.3736], ["Rh", "2e", 0.25, 0, 0.8052], ["Ga", "2a", 0, 0, 0], ["Ga", "2f", 0.25, 0.5, 0.0457], ["Ga", "4j", 0.065, 0.5, 0.6932]], "relaxed_in": "r²SCAN", "starting_structure": "a calculated one from the Alexandria database"}, "values": {"mean_charges_e": {"La": 1.4, "Rh": -1.11, "Ga": -0.07}, "charges_of_unlike_sites_e": {"Ga1": 0.21, "Ga2": -0.12, "Ga3": -0.19}, "mean_basin_volumes_Å3": {"La": 22.4, "Rh": 19.8, "Ga": 17.8}}, "ground_state": {"method": "r²SCAN", "program": "our DFT code", "energy_above_hull_meV_per_atom": 60, "magnetic_order": "none"}, "notes_on_the_results": {"notes": ["The remaining notes are on the crystal's structure and ground state.", "Another structure of this formula, one from Alexandria in space group Cmcm, lies 16 meV per atom below the crystal."]}, "run_times": {"this_property": ["Our DFT code, r²SCAN single point with Bader charges (12 atoms, 400 k-points): 22 s on 16 vCPUs (Intel Xeon)."]}}